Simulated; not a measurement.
{"formula": "Cd4Se3S", "space_group": "Pmn2_1", "property": "point defect", "of": {"defect": "F on S's site"}, "method": {"name": "DD-RSH-CAM supercell at one k-point, with the atoms held where r²SCAN+rVV10 left them after a search in PBEsol, and corrected for its size", "program": "VASP 6.6.1, with our DFT code for the band gap and the permittivities, and pydefect 0.10.1 for the correction", "known_error": "Seventeen donors' levels were 0.19 eV from measured ones on average, but the six deeper than 0.1 eV were 0.4 off and the worst 1.7."}, "notes": ["Charges from +1 to −1 were calculated, in a supercell of 48 atoms whose images lie 10.2 Å apart. There, at one mean-value k-point, away from Γ, VASP relaxed nine defect structures with PBEsol, and then, with r²SCAN+rVV10, the best at each charge that the defect held. A relaxation stops, often at its first step in the second functional, once it is predicted to gain under 4 meV more in the first or 8 meV in the second, and that gain is counted. One that runs out of steps may have up to 50 meV left. The size correction (after Kumagai and Oba) uses a static permittivity of 9.2 to 9.8 by axis.", "Only the nearest neighbours are listed, so longer bonds may be left out.", "A shallow level's depth isn't the hybrid's own, since the model takes its mass and permittivity from the study in r²SCAN.", "The remaining notes are on the crystal's structure and ground state.", "The gap in r²SCAN+rVV10 is typically 20 to 30% too narrow, by our tests."], "structure": {"cell": {"a": 8.544, "b": 7.399, "c": 6.966}, "sites": [["Cd", "2a", 0, 0.1551, 0], ["Cd", "2a", 0, 0.83, 0.4846], ["Cd", "4b", 0.2437, 0.6707, 0.0009], ["Se", "2a", 0, 0.1633, 0.6203], ["Se", "4b", 0.2491, 0.3324, 0.1211], ["S", "2a", 0, 0.8316, 0.1202]], "relaxed_in": "r²SCAN+rVV10", "starting_structure": "a calculated one from the Alexandria database"}, "values": {"host_band_gap_eV": 2.25, "stable_charges": [1, 0], "transition_levels": [{"charges": "+1/0", "above_valence_band_eV": 2.23, "below_conduction_band_eV": 0.02, "kind": "shallow donor"}]}, "ground_state": {"method": "r²SCAN+rVV10", "program": "our DFT code", "energy_above_hull_meV_per_atom": 2, "magnetic_order": "none"}, "notes_on_the_results": {"notes": ["VASP then ran DD-RSH-CAM on three of the defect's structures and on the perfect cell, with the atoms held. Those are the states that were stable in r²SCAN or might become so, and the hybrid hasn't tested any other charge. The valence-band top is the perfect cell's highest level, moved by r²SCAN's step from its k-point to the true top, and the gap of 2.2 eV is DD-RSH-CAM's by our DFT code. DD-RSH-CAM's share of exact exchange falls from 100% at short range to 16% at long range, which is the inverse of the crystal's electronic permittivity, and is half way between at 0.4 Å.", "As the Fermi level rises through the gap, the defect's charge goes from +1 to 0. (+1/0) is shallow: no deeper state of its electron was found, and a hydrogen-like model with a calculated band mass of 0.12 free-electron masses binds it by roughly 0.019 eV. No negative state was found to be stable in the gap (though the crossing (+1/−1) lies only 0.01 eV inside the conduction band).", "Counting from the valence-band top, the study from r²SCAN+rVV10's energies, in HSE06's gap of 1.7 eV, has (+1/−1) at 1.66 eV. That puts (+1/−1) 0.06 eV below HSE06's conduction-band bottom.", "At a charge of +1, it has 3 Cd at 2.34 to 2.40 Å, where S had 4 Cd at 2.54 Å (of which 1 Cd is now 3.49 Å away), and lies 0.5 Å off the site."]}, "run_times": {"this_property": ["Our DFT code, r²SCAN DFPT permittivity and Born charges with their ground state (16 atoms, 54 k-points, 250-point k-mesh for the density and further k-points of its own for the field's response): 12 s on one H100 GPU.", "Our DFT code, RPA@r²SCAN dielectric matrix at one q-point with its ground state (16 atoms, 2 k-points, 1,837 empty bands, 150 eV screening cutoff): 85 s on 16 vCPUs (AMD EPYC).", "Our DFT code, DD-RSH-CAM single point (16 atoms, 36 k-points): 5.3 min on 16 vCPUs (AMD EPYC).", "Our DFT code, r²SCAN single point, 2 runs (16 atoms): 14 s (24 k-points) and 53 s (96 k-points) on 4 vCPUs (AMD EPYC).", "Our DFT code, r²SCAN single point with band energies (16 atoms, 24 k-points, bands at 54 k-points): 22 s on 16 vCPUs (AMD EPYC).", "Our DFT code, r²SCAN single point with band energies, 2 runs (16 atoms, bands at 4 k-points): 22 s (24 k-points) and 43 s (54 k-points) on 4 vCPUs (AMD EPYC).", "Our DFT code, HSE06 single point (16 atoms, 36 k-points): 3.8 min on 16 vCPUs (AMD EPYC).", "Our DFT code, r²SCAN DFPT Γ-point phonons, permittivity and Born charges with their ground state (16 atoms, 54 k-points, 250-point k-mesh for the density and further k-points of its own for the field's response): 6.5 min on 16 vCPUs (AMD EPYC).", "pydefect, finite-size charge corrections, 10 runs: 2 to 3 s each on 4 vCPUs (AMD EPYC), summing to 24 s.", "Its runs, timed or not, include those on the perfect crystal, and the semilocal search for the defect's structures."]}}